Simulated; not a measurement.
{"formula": "Mg6NiCoO8", "space_group": "P4/mmm", "property": "relaxed structure and formation energy", "method": {"name": "r²SCAN+U (U = 2.4 eV on Ni and 2.3 eV on Co)", "program": "dft", "known_error": "On oxides and halides with a U in our tests, it missed measured formation enthalpies by 0.03 eV per atom and volumes by 1% on average. Its competing phases and elements may have used any of our builds. Put on one zero, their energies agreed within 0.13 meV per atom in nine of ten, but about one magnetic run in fifty ended in another state."}, "notes": ["A learned potential took the relaxation's first steps, and DFT finished it. No distortion of lower symmetry was looked for, except any that an order of spins or orbitals brings, so the crystal may be unstable against one.", "The hull is built from a list of measured and predicted phases of these elements, in the same method. Most of those were relaxed by a learned potential and then loosely by DFT, which in a few left the potential's cell as it was.", "The energies of the metals with a U, and of O₂, F₂ and Cl₂, each have a shift that is fitted to measured formation enthalpies.", "A label such as Mg1 counts that element's sites, in the structure's order.", "The formation energy is relative to hcp Mg, Ni's fitted energy, Co's fitted energy and O₂'s fitted energy.", "Our list of phases has no other structure of this formula, so none was compared.", "The relaxed crystal is itself among the listed phases, one from the Materials Project.", "In our tests on oxides, the gap in r²SCAN with a U missed measured ones by 0.5 eV on average, and was about as often too wide as too narrow.", "r²SCAN+U can choose the wrong magnetic order, or give one to a crystal that really has none."], "caution": "Some of these results are doubtful; see the notes after them.", "values": {"formation_energy_eV_per_atom": -2.603, "energy_above_hull_meV_per_atom": 0, "band_gap_eV": 3.36, "density_g_per_cm3": 4.37, "volume_Å3_per_atom": 9.31, "magnetic_order": "antiferromagnetic", "kind_of_order_is_decided_in_this_method": true, "net_moment_μB_per_formula_unit": 0.0, "dimensions_of_bonding": 3, "is_polar": false, "nearest_neighbours_Å": {"Ni–O": 2.08, "Mg–O": 2.09, "Co–O": 2.1}, "neighbours": {"Mg1, Mg2 and Mg3": "6 O at 2.09 to 2.11 Å [MgO₆ octahedron]", "Ni": "6 O (2 at 2.08 and 4 at 2.10 Å) [NiO₆ octahedron]", "Co": "6 O (4 at 2.10 and 2 at 2.12 Å) [CoO₆ octahedron]", "O1": "4 Mg (2 at 2.10 and 2 at 2.11 Å) and 2 Co at 2.10 Å", "O2": "4 Mg (2 at 2.09 and 2 at 2.10 Å) and 2 Ni at 2.10 Å", "O3": "6 Mg at 2.10 Å", "O4": "1 Ni at 2.08 Å, 4 Mg at 2.10 Å and 1 Co at 2.12 Å"}, "shortest_distances_of_other_pairs_Å": {"Mg–Mg": 2.97, "Mg–Ni": 2.97, "Mg–Co": 2.97}, "lowest_mixture_of_other_formulas": [{"formula": "Mg3CoO4", "space_group": "Pm-3m", "share_of_atoms": 0.5, "formation_energy_eV_per_atom": -2.597, "structure_is_from": "the Materials Project"}, {"formula": "Mg3NiO4", "space_group": "Pm-3m", "share_of_atoms": 0.5, "formation_energy_eV_per_atom": -2.607, "structure_is_from": "the Materials Project"}], "energy_above_that_mixture_meV_per_atom": 0}, "structure": {"cell": {"a": 4.206, "c": 8.416}, "sites": [["Mg", "1a", 0, 0, 0], ["Mg", "1b", 0, 0, 0.5], ["Mg", "4i", 0, 0.5, 0.2488], ["Ni", "1c", 0.5, 0.5, 0], ["Co", "1d", 0.5, 0.5, 0.5], ["O", "2e", 0, 0.5, 0.5], ["O", "2f", 0, 0.5, 0], ["O", "2g", 0, 0, 0.2501], ["O", "2h", 0.5, 0.5, 0.2476]], "relaxed_in": "r²SCAN+U (U = 2.4 eV on Ni and 2.3 eV on Co)", "before_relaxation": {"source": "a calculated one from the Materials Project", "space_group": "P4/mmm", "cell": {"a": 4.24, "c": 8.542}, "sites": [["Mg", "1a", 0, 0, 0], ["Mg", "1b", 0, 0, 0.5], ["Mg", "4i", 0, 0.5, 0.2492], ["Ni", "1c", 0.5, 0.5, 0], ["Co", "1d", 0.5, 0.5, 0.5], ["O", "2e", 0, 0.5, 0.5], ["O", "2f", 0, 0.5, 0], ["O", "2g", 0, 0, 0.2504], ["O", "2h", 0.5, 0.5, 0.2475]]}}, "notes_on_the_results": {"notes": ["Through its 6 O, Mg1 shares edges with 8 Mg and 4 Ni, and corners with 6 Mg (Mg–O–Mg 180°). Through its 6 O, Mg2 shares edges with 8 Mg and 4 Co, and corners with 6 Mg (Mg–O–Mg 180°). Through its 6 O, Mg3 shares edges with 8 Mg, 2 Ni and 2 Co, and corners with 6 Mg (Mg–O–Mg 179 to 180°). Through its 6 O, Ni shares edges with 12 Mg, and corners with 4 Ni (Ni–O–Ni 180°) and 2 Co. Through its 6 O, Co shares edges with 12 Mg, and corners with 2 Ni and 4 Co (Co–O–Co 180°).", "Occupations of the d shells' natural orbitals, out of 1 for each spin, with U = 2.3 eV on Co and 2.4 eV on Ni: Ni, majority 1.00 × 3, 0.99 × 2 and minority 1.00 × 3, 0.17 × 2; Co, majority 1.00 × 3, 0.99 × 2 and minority 0.99 × 2, 0.14 × 2, 0.05.", "The electrons with a U may settle in several states, and this is the lowest that a search found in this cell. The orbitals with a U have less symmetry than the starting structure, and the atoms were free to follow.", "Whether the band gap is direct is left open, since the calculated cell, of 32 atoms, is nearly 16 copies of a smaller one, whose bands it folds together."]}, "run_times": {"relaxation_and_ground_state": ["The learned potential PET-OMat, first guess at the structure, which DFT may not use (16 atoms): 9 s on 4 vCPUs (AMD EPYC).", "r²SCAN+U single point (16 atoms, 64 k-points, spin-polarised): 24 s on 4 vCPUs (AMD EPYC).", "r²SCAN+U search for the lowest filling of the orbitals, 3 runs (spin-polarised, light settings): from 19 s (32 atoms, 8 k-points) to 3.4 min (16 atoms, 16 k-points) on 4 vCPUs, summing to 5.9 min.", "r²SCAN+U single point, 9 runs: from 9 s (16 atoms, 64 k-points, light settings) to 19 s (32 atoms, 24 k-points, spin-polarised, light settings) on 4 vCPUs (AMD EPYC), summing to 2.2 min.", "r²SCAN+U single point, 9 runs (spin-polarised, light settings): from 9 s to 31 s (both of those: 32 atoms, 36 k-points) on 16 vCPUs, summing to 2.4 min.", "r²SCAN+U relaxation (16 atoms, 64 k-points, spin-polarised, 5 steps): 31 s on 4 vCPUs (Intel Xeon).", "r²SCAN+U relaxation, 4 runs (spin-polarised): from 14 s (16 atoms, 64 k-points, 4 steps) to 38 s (16 atoms, 300 k-points, 7 steps) on 16 vCPUs (AMD EPYC), summing to 1.8 min.", "r²SCAN+U single point with band energies, 2 runs (32 atoms, 140 k-points, spin-polarised): 24 s (bands at 20 k-points) and 39 s (bands at 97 k-points) on 16 vCPUs (AMD EPYC).", "Together these used 2.0 vCPU-hours."]}}